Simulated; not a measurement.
{"material": "amorphous Zr₆₃Hf₃₇ oxide", "nominal_atomic_percent": {"Hf": 12.33, "O": 66.67, "Zr": 21.0}, "how_its_cells_were_made": "The learned potential PET-MAD-S 1.6 cooled 6 melts of about 100 atoms (starting temperature 4000 to 4500 K) at 89 to 98 K/ps, with its pressure corrected to DFT's, to 45% of their starting temperature, and then to 300 K in a few ps. VASP, in r²SCAN+rVV10 without spin, then relaxed each glass's atoms and volume at 0 K. Springs kept the hot anions from pairing. So fast a quench leaves more disorder than a real glass has, and the composition may really crystallise or unmix.", "cell": "Number 1 of 6. One cell's values scatter about the glass's.", "atoms_in_the_cell": {"Hf": 12, "O": 66, "Zr": 21}, "structure": {"method": "A learned potential's quench, last relaxed in r²SCAN+rVV10 by our DFT code.", "cubic_cell_side_angstrom": 10.582, "positions_angstrom": {"Hf": [[9.37, 5.34, 4.79], [1.69, 5.87, 6.61], [6.8, 3.35, 6.1], [9.18, 9.94, 9.07], [5.02, 8.28, 1.38], [4.38, 0.17, 9.89], [4.31, 1.57, 5.13], [6.64, 3.17, 2.87], [3.99, 7.61, 8.78], [9.24, 4.37, 1.06], [3.67, 1.61, 1.95], [6.84, 6.62, 7.65]], "O": [[8.78, 6.9, 3.39], [3.77, 7.02, 0.25], [0.19, 9.86, 6.0], [5.34, 8.98, 10.05], [3.1, 4.55, 10.55], [7.0, 7.67, 1.55], [8.9, 8.3, 10.23], [8.52, 0.17, 7.4], [5.62, 6.34, 9.31], [4.72, 3.65, 2.06], [8.8, 3.94, 6.17], [5.34, 6.39, 4.78], [0.14, 1.24, 3.02], [1.71, 8.0, 1.75], [7.72, 8.52, 7.81], [0.59, 10.41, 9.11], [1.34, 7.59, 9.87], [5.47, 8.67, 3.42], [7.62, 9.36, 5.24], [7.52, 2.72, 7.92], [6.53, 1.31, 5.64], [0.25, 2.67, 8.51], [8.39, 3.77, 9.92], [5.35, 3.45, 4.58], [5.84, 0.66, 8.6], [2.47, 4.01, 6.8], [7.06, 4.96, 1.68], [5.89, 4.87, 7.08], [10.51, 8.94, 3.49], [9.82, 4.17, 3.02], [2.87, 6.41, 4.92], [0.13, 7.03, 5.41], [0.68, 4.67, 5.07], [2.96, 3.28, 4.34], [2.43, 0.97, 0.3], [2.84, 0.86, 3.67], [7.94, 1.65, 3.49], [5.51, 3.67, 9.73], [0.76, 1.94, 5.31], [7.42, 4.6, 4.19], [8.32, 0.66, 10.29], [2.91, 2.41, 8.86], [10.28, 8.3, 7.91], [2.98, 9.46, 9.11], [4.94, 10.13, 5.51], [3.22, 5.86, 8.13], [7.98, 9.97, 2.33], [10.29, 2.58, 0.78], [8.39, 5.87, 8.64], [2.5, 8.89, 4.37], [5.25, 1.44, 0.54], [4.84, 6.27, 2.3], [2.1, 2.92, 1.84], [5.26, 8.07, 7.16], [7.71, 2.58, 1.25], [0.46, 4.8, 10.36], [2.62, 7.92, 7.0], [2.54, 0.49, 6.58], [4.66, 2.56, 6.85], [9.88, 6.42, 1.0], [5.31, 1.32, 3.23], [8.12, 6.64, 5.96], [0.16, 5.51, 7.82], [10.36, 9.94, 1.02], [3.74, 9.88, 1.31], [2.02, 5.56, 2.68]], "Zr": [[6.97, 2.19, 9.84], [0.99, 3.13, 3.64], [1.62, 9.55, 0.35], [5.09, 5.15, 0.47], [9.21, 8.44, 6.12], [1.64, 2.27, 7.12], [1.51, 9.5, 7.51], [10.04, 6.79, 9.41], [1.35, 7.42, 3.69], [6.77, 10.54, 3.87], [1.07, 10.58, 4.33], [4.29, 8.15, 5.21], [1.55, 2.92, 10.41], [1.87, 6.12, 0.72], [6.78, 6.51, 3.28], [4.18, 4.01, 8.15], [9.13, 1.08, 1.74], [6.61, 10.19, 7.02], [3.93, 4.95, 3.81], [9.06, 8.29, 1.76], [9.27, 3.93, 8.15]]}}, "density": {"method": "The volume that VASP's r²SCAN+rVV10 gave after the learned potential's quench.", "known_error": "It was 4% from the measured density (root mean square) in 45 oxide glasses and dense films.", "g_per_cm3": 7.17}, "thermal_conductivity": {"method": "Calculated by the harmonic theory of Allen and Feldman, in r²SCAN+rVV10 without spin, by our plane-wave PAW DFT code. That relaxed the cell's atoms again at its volume, to 0.003 eV/Å, and found its force constants by perturbation theory, at 500 eV and Γ. They were interpolated to 4×4×4 wavevectors, with the long-ranged forces of the Born charges. A mode's diffusivity sums its couplings to the others by the heat flux, and we gave that sum's delta function a Gaussian's standard deviation of 1.1 meV, which is four spacings of the lower half of the modes. The modes have Bose–Einstein statistics, and the structure is frozen at every temperature. Anharmonicity, the long free paths of sound waves, any electrons' heat and a film's interfaces are left out.", "known_error": "It usually reads low, and it failed its check on films. For about 55 bulk oxide glasses at room temperature, it gave a median 0.8 of the measured value, and 0.65 to 1.1 for eight in ten. About a quarter of those were measured as diffusivities, which we multiplied by our own heat capacities. For 19 oxide and nitride films the median was 0.8 too, but that range was 0.5 to 1.6, and it predicted the changes between one laboratory's films no better than assuming none. In–Zn and In–Ga–Zn oxides read 0.45 to 0.75, and no oxide of Hf or Zr could be checked. Other temperatures are nearly unchecked, and the cold values can be much lower still, as Si₃N₄'s was at 100 K.", "cautions": ["Some of these results are doubtful; see the notes after them."], "at_300_k_w_per_m_k": 1.03, "along_x_y_and_z_at_300_k_w_per_m_k": [0.983, 1.03, 1.07], "by_temperature_w_per_m_k": {"100 K": 0.474, "150 K": 0.686, "200 K": 0.841, "250 K": 0.95, "300 K": 1.03, "400 K": 1.12, "500 K": 1.17, "600 K": 1.2}, "notes_on_the_results": {"cautions": ["In this cell, the Bragg reflections are near or over our limit for a glass, so there may be some crystalline order."]}}, "dielectric_response": {"method": "Perturbation theory in r²SCAN+rVV10 by our DFT code, on a shifted 2×2×2 mesh, with the ions' part from the harmonic modes at Γ. One soft mode can dominate that part in a cell.", "known_error": "These weren't themselves checked against measurements. In 356 oxide cells both constants were a median 2% above those of a method in VASP, whose static constant erred by about 25% against measured oxides. That one was 1.6 to 1.8 times too high for five of nine films with much La or Zr, and only 0.4 to 0.6 of the four highest measured constants, those of Nb₂O₅, SrTa₂O₆, LaLuO₃ and a bismuth borate.", "electronic_dielectric_constant": 4.8, "static_dielectric_constant": 24.8, "mean_born_charges_e": {"Hf": 5.07, "O": -2.59, "Zr": 5.23}}, "run_times": ["r²SCAN+rVV10 relaxation, perturbation theory with a field and Allen–Feldman sums in our DFT code (99 atoms): 662 s on 16 vCPUs (AMD EPYC)."]}